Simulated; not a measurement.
{"formula": "Sc2S3", "space_group": "R-3", "property": "elastic stiffness", "method": {"name": "r²SCAN, from the stresses under strains of about 1% with the atoms relaxed, at 0 K", "program": "dft", "known_error": "In our tests of r²SCAN on semiconductors and insulators without moments, the bulk modulus was typically 6% from the measured one (167 crystals), and the shear modulus 4%, mostly too high (57)."}, "notes": ["The constants are the independent ones, in Voigt's notation, with x along a and y in the plane of a and b.", "The first three moduli are a polycrystal's, as Hill's means of Reuss's and Voigt's bounds, and they give the sound speeds and the Debye temperature. The hydrostatic bulk modulus is a single crystal's, in the limit of zero pressure. The minimum conductivity is Cahill's estimate of what vibrations alone would carry in the same solid fully disordered, at high temperature, and isn't the crystal's.", "An elastically stable crystal can still have unstable vibrations.", "The remaining notes are on the crystal's structure and ground state.", "The gap in r²SCAN is typically 20 to 30% too narrow, by our tests."], "caution": "The crystal's structure or ground state is in some doubt; see the notes after the results.", "values": {"bulk_modulus_GPa": 66.7, "shear_modulus_GPa": 39.7, "young_modulus_GPa": 99.3, "poisson_ratio": 0.25, "elastically_stable": true, "elastic_constants_GPa": {"C11": 127, "C12": 40.0, "C13": 39.2, "C33": 111, "C44": 36.6, "C14": -0.8, "C15": 0.9}, "density_g_per_cm3": 2.84, "hydrostatic_bulk_modulus_GPa": 66.5, "bulk_modulus_bounds_GPa": [66.5, 66.9], "shear_modulus_bounds_GPa": [39.5, 39.8], "universal_anisotropy_index": 0.04, "bulk_over_shear_modulus": 1.68, "young_moduli_along_x_y_z_GPa": [107, 107, 92.4], "linear_compressibilities_along_x_y_z_per_TPa": [4.63, 4.63, 5.75], "longitudinal_sound_speed_km_per_s": 6.49, "transverse_sound_speed_km_per_s": 3.74, "mean_sound_speed_km_per_s": 4.15, "debye_temperature_K": 443, "minimum_lattice_thermal_conductivity_W_per_m_K": 1.0}, "measured": ["Measured on Sc2S3 (orthorhombic, Fddd): density 2.91 g/cm³ (298 K).", "Measured on Sc2S3 (Fddd): density 2.897 g/cm³ (pycnometry)."], "structure": {"cell": {"a": 6.425, "c": 18.255}, "sites": [["Sc", "3a", 0, 0, 0], ["Sc", "3b", 0, 0, 0.5], ["Sc", "6c", 0, 0, 0.1816], ["S", "18f", 0.0121, 0.3202, 0.0884]], "relaxed_in": "r²SCAN", "starting_structure": "a calculated one from the Alexandria database"}, "ground_state": {"method": "r²SCAN", "program": "dft", "energy_above_hull_meV_per_atom": 22, "magnetic_order": "none"}, "notes_on_the_results": {"notes": ["The remaining notes are on the crystal's structure and ground state.", "The crystal lies 22 meV per atom above another structure of this formula, one from the Materials Project in space group Fddd."]}, "run_times": {"this_property": ["r²SCAN relaxation in a fixed cell for the elastic constants, 5 runs (10 atoms, 98 k-points): from 6 s (2 steps) to 14 s (4 steps) on 16 vCPUs (AMD EPYC), summing to 56 s."]}}